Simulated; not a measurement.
{"formula": "La2O2Se", "space_group": "P-3m1", "property": "point defect", "of": {"defect": "Mg on La's site"}, "method": {"name": "HSE06 supercell at one k-point, with the atoms held where r²SCAN left them after a search in PBEsol, and corrected for its size", "program": "VASP 6.6.1, with our DFT code for the band gap and the permittivities, and pydefect 0.10.1 for the correction", "known_error": "Only two deep acceptors' levels were checked, which were 0.06 and 0.13 eV deeper than measured; it binds localised holes less deeply than our study in r²SCAN, by up to 2 eV in the widest gaps."}, "notes": ["Charges from +1 to −1 were calculated, in a supercell of 50 atoms whose images lie 10.1 Å apart. There, at one mean-value k-point, away from Γ, VASP relaxed nine defect structures with PBEsol, and then, with r²SCAN, the best at each charge that the defect held. A relaxation stops, often at its first step in the second functional, once it is predicted to gain under 4 meV more in the first or 8 meV in the second, and that gain is counted. One that runs out of steps may have up to 50 meV left. The size correction (after Kumagai and Oba) uses a static permittivity of 15.7 to 16.2 by axis.", "Only the nearest neighbours are listed, so longer bonds may be left out.", "The remaining notes are on the crystal's structure and ground state.", "The gap in r²SCAN is typically 20 to 30% too narrow, by our tests."], "caution": "Some of these results are doubtful; see the notes after them.", "structure": {"cell": {"a": 4.093, "c": 7.172}, "sites": [["La", "2d", "1/3", "2/3", 0.2885], ["O", "2d", "1/3", "2/3", 0.6236], ["Se", "1a", 0, 0, 0]], "relaxed_in": "r²SCAN", "starting_structure": "a measured one from the Crystallography Open Database"}, "values": {"host_band_gap_eV": 3.38, "stable_charges": [0, -1], "further_charges_may_be_stable": true, "transition_levels": [{"charges": "0/-1", "above_valence_band_eV": 0.34, "below_conduction_band_eV": 3.04}]}, "ground_state": {"method": "r²SCAN", "program": "our DFT code", "energy_above_hull_meV_per_atom": 0, "magnetic_order": "none"}, "notes_on_the_results": {"notes": ["VASP then ran HSE06 on three of the defect's structures and on the perfect cell, with the atoms held. Those are the states that were stable in r²SCAN or might become so, and the hybrid hasn't tested any other charge. The valence-band top is the perfect cell's highest level, moved by r²SCAN's step from its k-point to the true top, and the gap of 3.4 eV is HSE06's by our DFT code.", "As the Fermi level rises through the gap, the defect's charge goes from 0 to −1. (0/−1) lies 0.34 eV above the valence-band top and 3.04 eV below the conduction-band bottom. No positive state was found to be stable in the gap (but no starting structure put a second hole into the first one's distortion).", "Counting from the valence-band top, the study from r²SCAN's energies, in the same gap, has (0/−1) at 0.56 eV. That study's energy at a charge of 0 isn't plain r²SCAN's, whose self-interaction tends to spread a carrier. The trapped hole's energy is taken from its orbital, as calculated in the same structure without that carrier.", "At a charge of −1, it has 4 O at 2.06 to 2.23 Å, where La had 4 O at 2.40 to 2.45 Å and 3 Se at 3.14 Å (of which 3 Se are now 3.46 Å away), and lies 0.4 Å off the site. At a charge of 0, with one unpaired electron and 70% of the atoms' spin on two Se, it has 4 O at 2.02 to 2.23 Å, where La had 4 O at 2.40 to 2.45 Å and 3 Se at 3.14 Å (of which 3 Se are now 3.43 to 3.51 Å away), and lies 0.5 Å off the site.", "With self-interaction taken out, the study in r²SCAN traps a hole 0.56 eV from the valence-band top, at a charge of 0. Methods can differ by half an eV or more on such a carrier, even on one structure.", "Much of the conduction-band bottom lies on La, whose 4f levels r²SCAN misplaces, so the defect's levels are less sure than usual. Not every starting structure settled in the search for a distortion that traps a hole at a charge of −1, so a lower state at a charge of 0 may have been missed.", "HSE06 often makes so wide a gap too narrow, by a few tenths of an eV or, in the widest, by over 2 eV, so levels may lie further from one edge or both than is given, and one just inside the true gap may be missed."]}, "run_times": {"this_property": ["Our DFT code, r²SCAN single point (5 atoms, 144 k-points): 4 s on 4 vCPUs (Intel Xeon 6975P-C).", "Our DFT code, HSE06 single point (5 atoms, 144 k-points): 18 s on 16 vCPUs (AMD EPYC).", "Our DFT code, r²SCAN single point with band energies (5 atoms, 196 k-points, bands at 4 k-points): 6 s on 4 vCPUs (Intel Xeon Platinum 8375C).", "Our DFT code, r²SCAN DFPT Γ-point phonons, permittivity and Born charges with their ground state (5 atoms, 196 k-points, further k-points of its own for the field's response): 12 s on 16 vCPUs (AMD EPYC).", "pydefect, finite-size charge corrections, 19 runs: 2 to 4 s each on 4 vCPUs, summing to 45 s.", "Its runs, timed or not, include those on the perfect crystal, and the semilocal search for the defect's structures."]}}